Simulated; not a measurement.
{"formula": "Ga2TeS4", "space_group": "I4/m", "property": "point defect", "of": {"defect": "S vacancy"}, "method": {"name": "r²SCAN+rVV10 supercell at one k-point, searched from several starting structures in PBEsol, corrected for its size, and set against HSE06's band edges", "program": "VASP 6.6.1, with our DFT code for the band edges and the permittivity, and pydefect 0.10.1 for the correction", "known_error": "Seven anion vacancies' levels were 0.6 eV from measured ones on average; formation energies were 0.5 eV off for Schottky and Frenkel pairs, nearly all in halides, and a like calculation of neutral oxygen vacancies was 0.8 eV off."}, "notes": ["Charges from +2 to −4 were calculated, in a supercell of 56 atoms whose images lie 11.9 Å apart. There, at one mean-value k-point, away from Γ, VASP relaxed 21 defect structures with PBEsol, and then, with r²SCAN+rVV10, the best at each charge that the defect held. A relaxation stops, often at its first step in the second functional, once it is predicted to gain under 4 meV more in the first or 8 meV in the second, and that gain is counted. One that runs out of steps may have up to 50 meV left. The size correction (after Kumagai and Oba) uses a static permittivity of 8 to 21 by axis.", "The remaining notes are on the crystal's structure and ground state.", "The gap in r²SCAN+rVV10 is typically 20 to 30% too narrow, by our tests."], "caution": "Some of these results are doubtful; see the notes after them.", "values": {"host_band_gap_eV": 2.59, "stable_charges": [2, 0, -1], "transition_levels": [{"charges": "+2/0", "above_valence_band_eV": 0.41, "below_conduction_band_eV": 2.18}, {"charges": "0/-1", "above_valence_band_eV": 0.86, "below_conduction_band_eV": 1.72}], "formation_energy_with_fermi_level_at_valence_band_top_eV": {"+2": 1.28, "+1": 2.42, "0": 2.09, "-1": 2.95, "-2": 5.93, "-3": 8.58, "-4": 11.07}, "formation_energy_with_fermi_level_in_mid_gap_eV": 1.66, "growth_for_these_energies": {"favours_the_defect": "most", "chemical_potentials_from_elements_at_0_K_eV": {"S": 0.0}, "in_equilibrium_with": ["the phases into which the crystal would decompose, in its place", "elemental S"]}, "unpaired_electrons": {"+2": 0, "0": 0, "-1": 1}, "capture_of_a_carrier": {"charge_before": 0, "captures": "electron", "zero_phonon_line_eV": 1.72, "relaxation_energy_eV": 1.31, "mean_phonon_energy_meV": 23, "huang_rhys_factor": 57.9, "classical_barrier_to_nonradiative_capture_eV": 0.03, "emission_peak_if_radiative_eV": null, "emission_width_at_300_K_eV": null}}, "structure": {"cell": {"a": 7.246, "c": 6.138}, "sites": [["Ga", "4d", 0, 0.5, 0.25], ["Te", "2a", 0, 0, 0], ["S", "8h", 0.1662, 0.333, 0]], "relaxed_in": "r²SCAN+rVV10", "starting_structure": "a calculated one from the Alexandria database"}, "ground_state": {"method": "r²SCAN+rVV10", "program": "our DFT code", "energy_above_hull_meV_per_atom": 8, "magnetic_order": "none"}, "notes_on_the_results": {"notes": ["Aligned by the mean electrostatic potential, HSE06's valence-band top lies 0.35 eV below r²SCAN+rVV10's, and its conduction-band bottom 0.20 eV above r²SCAN+rVV10's, whose gap is 2.03 eV with the supercell's settings. These values leave out spin–orbit coupling, which hardly changes the ground state's gap. Unless it is said below, a deep level stays put while those edges move, so its depth changes by that edge's shift.", "The level (+2/0) takes more than one electron at once (negative U), and there the charge +1 lies 0.73 eV higher.", "At a charge of 0, one Te atom nearby moves 1.1 Å towards the site, and then has 2 S at 2.59 to 3.03 Å and 2 Ga at 2.78 Å. At a charge of −1, with one unpaired electron and 83% of the atoms' spin on one Te and one S, one Te atom nearby moves 1.9 Å towards the site, and then has 2 Ga at 2.59 Å. At a charge of +2, one Ga atom nearby moves 1.1 Å away from the site, and then has 4 S at 2.23 to 2.58 Å, while one other Ga atom moves 1.1 Å away from the site.", "At a charge of −4 it or the atoms near it can rearrange, but the best such structure that was found misses being stable by 0.36 eV where it comes nearest: its 2 nearest Ga (at first 2.30 Å away) move about 0.7 Å inwards, and its nearest Te (at first 2.70 Å away) moves about 0.2 Å inwards.", "These energies put the crystal 8 meV per atom above its competing phases of other formulas, which is within the functional's error, so it is taken as level with them, which narrows the chemical potentials' range or fixes them.", "At a charge of 0 the defect can capture an electron from the conduction-band bottom, which frees 1.72 eV. The atoms then move, by 12.4 amu^½ Å in mass-weighted distance, and give 1.31 eV to phonons, so the emission peaks at 0.41 eV. Of that relaxation, 0.09 eV is the correction for the cell's size, mostly for the ions' polarisation beyond it. The motion and its forces are only those within the cell. By the forces that set off that motion, the phonons' mean energy is 23 meV, and so the Huang–Rhys factor is 58. That makes the band 0.41 eV wide at half its height in the cold, and 0.63 eV at 300 K. The two states' parabolas cross 0.03 eV up, which is the classical barrier to capture without light. Any error in HSE06's gap passes into these energies. Stiff modes rule the phonons' mean energy, so the Huang–Rhys factor is a lower bound. By these energies so much of what the capture frees goes to phonons that it would hardly give light, so its peak and width are only for information. The electron is taken from its band's edge, though by this method it first traps itself in this crystal, by 0.43 eV, which would lower the zero-phonon line by as much. In our tests in GaN, this method's emission peaks were 0.15 to 0.9 eV too low.", "The size correction reaches 2.1 eV, so the energy at a charge of −4 is less sure. Only the nearest neighbours are listed, so longer bonds may be left out. HSE06 often makes so wide a gap too narrow, by a few tenths of an eV or, in the widest, by over 2 eV, so levels may lie further from one edge or both than is given, and one just inside the true gap may be missed. The edges' error also passes into the formation energies of charged states, and of those with a shallow or localised carrier."]}, "run_times": {"this_property": ["Our DFT code, r²SCAN single point, 2 runs (7 atoms): 8 s (4×4×4 k-mesh) and 10 s (256 k-points) on 4 vCPUs (AMD EPYC).", "Our DFT code, r²SCAN single point with band energies, 4 runs (7 atoms, 4×4×4 k-mesh): from 7 s (bands at 36 k-points) to 12 s (bands at 79 k-points) on 4 vCPUs (AMD EPYC), summing to 35 s.", "Our DFT code, HSE06 single point with band energies (7 atoms, 4×4×4 k-mesh, bands at 4 k-points): 46 s on 16 vCPUs (AMD EPYC).", "Our DFT code, r²SCAN single point with band energies (7 atoms, 108 k-points, bands at 4 k-points): 7 s on 4 vCPUs (AMD EPYC).", "Our DFT code, r²SCAN DFPT Γ-point phonons, permittivity and Born charges with their ground state (7 atoms, 96 k-points, further k-points of its own for the field's response): 15 s on 16 vCPUs (AMD EPYC).", "pydefect, finite-size charge corrections, 26 runs: 2 to 4 s each on 4 vCPUs, summing to 61 s.", "Its runs, timed or not, include those on the perfect crystal, and any on an element, but not those behind its hull of competing phases."]}}